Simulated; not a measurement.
{"material": "amorphous Hf₇₆Ge₂₄ oxide", "family": "optical oxide films and glasses", "design": {"base": "Hf", "second": "Ge", "second_percent": 24, "third": null, "third_percent": 0, "fourth": null, "fourth_percent": 0}, "nominal_atomic_percent": {"Ge": 8.0, "Hf": 25.33, "O": 66.67}, "method": "One cell of this glass, which learned potentials quenched from the melt and DFT then relaxed. One cell's values scatter about the glass's. Springs kept the hot anions from pairing. So fast a quench leaves more disorder than a real glass has, and the composition may really crystallise or unmix. VASP then calculated the cells in r²SCAN+rVV10 at one k-point, without spin. A learned potential proposes how the ions follow a strain or a field, and directions in which it slides are pinned. That can leave one cell's modulus a fifth too high. The moduli are Voigt's averages, an upper bound. Neighbours are counted within 1.32 times the cation's usual distance to its three nearest anions, and their means are over the cations. The mean bond length averages each kind of bond's median. The formation energy is from the elements' crystals and molecules, with no correction. The electrons' responses are plain r²SCAN's. The spectrum is of independent electrons on a finer mesh, with the empty bands raised by HSE06's shift. Tauc's line is fitted where α is 30,000 to 200,000 per cm, and no gap is given where it ends well below the cells' lowest transitions. The index is at 633 nm, from ε∞ in a finite field, with that spectrum's dispersion.", "check_against_measurements": {"summary": "Against measurements on dense films and bulk glasses of oxides and oxynitrides, this method's mean error, and its root-mean-square error in a change, were: density 1% low and 5% (45 cases); Young's modulus 18% low and 21% (29 cases); index 1% high and 3% (34 cases); dielectric constant κ 3% low and 37% (76 cases); Tauc gap 13% low and 23% (31 cases, and 1 with no value). Over amorphous materials of all sorts, they were 1% high and 2% for 50 bond lengths, and 1% high and 13% for 53 coordination numbers. No formation energy or thermal conductivity was compared.", "properties": {"density": {"bar": "met", "least_change_taken_as_resolved": "12%"}, "Young's modulus": {"bar": "missed, with an error in a change of 21% (23% among films), against a bar of 11% and 64% for predicting no change", "least_change_taken_as_resolved": "26%"}, "refractive index": {"bar": "missed, with an error in a change of 4.1% among films, against a bar of 3.5% and 19% for predicting no change", "least_change_taken_as_resolved": "7%"}, "dielectric constant κ": {"bar": "missed, with an error in a change of 37% (45% among films), against a bar of 15% and 90% for predicting no change", "least_change_taken_as_resolved": "57%"}, "Tauc gap": {"bar": "missed, with an error in a change of 23%, against a bar of 9% and 39% for predicting no change", "least_change_taken_as_resolved": "26%"}, "mean bond length": {"bar": "missed, with an error in a change of 2.7% among films, against a bar of 2% and 22% for predicting no change", "least_change_taken_as_resolved": "4%"}, "mean coordination number": {"bar": "missed, with an error in a change of 13% (15% among films), against a bar of 10% and 69% for predicting no change", "least_change_taken_as_resolved": "17%"}}}, "atoms_in_the_cell": {"Ge": 8, "Hf": 25, "O": 66}, "density_g_per_cm3": 7.567, "youngs_modulus_gpa": 101.815, "mean_coordination": 5.545, "mean_bond_length_angstrom": 2.035, "formation_energy_ev_per_atom": -3.201, "bulk_modulus_gpa": 93.251, "shear_modulus_gpa": 38.624, "failures": [], "structure_from_the_learned_potential": {"cubic_cell_side_angstrom": 11.064, "positions_angstrom": {"Ge": [[2.953, 0.452, 6.084], [9.111, 7.347, 5.871], [7.217, 0.434, 3.23], [7.448, 7.529, 10.981], [6.574, 6.309, 7.264], [0.117, 4.58, 8.404], [10.119, 10.04, 7.276], [5.973, 2.429, 9.771]], "Hf": [[3.875, 8.295, 5.925], [10.808, 10.078, 4.189], [4.799, 10.691, 1.467], [0.503, 1.756, 7.093], [8.676, 4.524, 10.157], [7.976, 2.943, 7.035], [3.626, 3.244, 1.108], [1.637, 8.971, 1.666], [7.566, 10.75, 9.294], [4.999, 8.447, 9.368], [0.332, 10.367, 10.023], [2.791, 4.877, 5.847], [7.328, 8.582, 3.037], [6.536, 5.374, 4.525], [4.643, 6.882, 1.758], [8.529, 3.503, 2.731], [1.339, 2.388, 3.416], [9.455, 0.105, 1.311], [3.923, 5.092, 9.528], [3.37, 0.499, 9.656], [6.427, 10.991, 6.391], [1.72, 7.841, 9.09], [5.102, 2.5, 4.352], [0.611, 2.778, 10.872], [10.554, 4.345, 5.127]], "O": [[9.282, 9.798, 2.976], [5.545, 6.728, 5.896], [2.58, 3.956, 10.511], [4.237, 4.976, 1.748], [7.378, 10.412, 4.562], [0.19, 10.416, 0.998], [0.981, 6.084, 8.541], [6.491, 3.638, 3.342], [2.39, 0.89, 7.7], [0.588, 2.866, 8.795], [4.134, 1.357, 0.402], [2.985, 10.371, 1.985], [0.275, 0.709, 3.319], [2.835, 7.463, 1.861], [7.971, 7.314, 4.551], [4.6, 1.001, 5.794], [10.941, 0.012, 6.048], [6.896, 1.954, 5.481], [5.187, 3.794, 10.616], [10.677, 4.517, 10.323], [9.971, 8.872, 5.805], [10.59, 0.448, 8.416], [8.297, 6.393, 10.03], [1.544, 1.016, 10.364], [9.209, 10.445, 10.492], [2.651, 9.898, 5.577], [7.261, 10.496, 1.745], [8.171, 7.801, 1.438], [3.508, 4.69, 7.713], [5.743, 10.171, 8.274], [7.049, 8.837, 9.884], [10.478, 3.381, 3.297], [2.772, 6.716, 5.383], [6.967, 4.7, 6.586], [1.456, 4.213, 4.403], [4.684, 1.792, 8.795], [0.848, 8.728, 3.411], [5.571, 0.968, 2.986], [5.694, 7.198, 0.072], [2.249, 9.878, 9.333], [9.42, 4.397, 8.09], [10.38, 6.196, 5.744], [0.854, 4.086, 6.743], [8.51, 1.489, 2.776], [8.534, 4.678, 4.395], [8.359, 10.1, 7.464], [7.272, 3.465, 9.053], [6.848, 1.127, 10.552], [6.147, 6.643, 3.081], [9.825, 2.641, 6.166], [1.877, 1.707, 5.389], [3.46, 2.472, 3.143], [8.097, 7.183, 7.308], [5.449, 9.414, 5.74], [11.015, 8.966, 8.385], [5.655, 6.454, 8.713], [1.62, 2.947, 1.521], [10.071, 1.889, 0.537], [7.373, 1.24, 7.878], [5.396, 8.915, 2.389], [4.509, 9.958, 10.65], [3.38, 6.997, 10.018], [4.593, 4.322, 5.026], [8.245, 4.267, 0.989], [0.903, 8.354, 10.824], [3.579, 8.227, 7.848]]}}, "structure_relaxed_by_dft": {"cubic_cell_side_angstrom": 11.02, "positions_angstrom": {"Ge": [[2.929, 0.428, 6.046], [9.07, 7.312, 5.873], [7.191, 0.402, 3.225], [7.465, 7.525, 10.925], [6.512, 6.292, 7.205], [0.133, 4.559, 8.36], [10.068, 10.015, 7.26], [5.948, 2.456, 9.71]], "Hf": [[3.824, 8.243, 5.872], [10.785, 10.013, 4.196], [4.754, 10.638, 1.493], [0.499, 1.759, 7.052], [8.642, 4.537, 10.085], [7.954, 2.946, 6.994], [3.626, 3.235, 1.113], [1.606, 8.878, 1.663], [7.549, 10.75, 9.302], [4.984, 8.429, 9.337], [0.333, 10.334, 9.999], [2.777, 4.825, 5.807], [7.315, 8.533, 3.038], [6.506, 5.328, 4.469], [4.646, 6.864, 1.73], [8.505, 3.481, 2.675], [1.322, 2.363, 3.381], [9.459, 0.122, 1.368], [3.897, 5.089, 9.489], [3.378, 0.498, 9.62], [6.41, 10.944, 6.407], [1.726, 7.823, 9.033], [5.086, 2.463, 4.335], [0.625, 2.789, 10.825], [10.509, 4.328, 5.076]], "O": [[9.228, 9.76, 3.015], [5.475, 6.691, 5.828], [2.56, 3.951, 10.476], [4.26, 4.951, 1.774], [7.285, 10.325, 4.558], [0.215, 10.362, 1.008], [1.019, 6.05, 8.488], [6.48, 3.58, 3.316], [2.373, 0.852, 7.668], [0.603, 2.844, 8.756], [4.116, 1.346, 0.404], [2.943, 10.3, 2.008], [0.216, 0.69, 3.262], [2.826, 7.396, 1.895], [7.944, 7.263, 4.541], [4.579, 0.975, 5.768], [10.92, 0.014, 6.034], [6.872, 1.927, 5.475], [5.164, 3.806, 10.585], [10.644, 4.517, 10.264], [9.922, 8.842, 5.798], [10.527, 0.463, 8.394], [8.321, 6.414, 9.947], [1.54, 1.017, 10.323], [9.19, 10.436, 10.486], [2.595, 9.844, 5.49], [7.237, 10.441, 1.726], [8.193, 7.79, 1.428], [3.498, 4.669, 7.674], [5.691, 10.202, 8.3], [7.034, 8.833, 9.838], [10.441, 3.353, 3.25], [2.706, 6.661, 5.365], [6.95, 4.697, 6.52], [1.448, 4.181, 4.356], [4.648, 1.832, 8.736], [0.791, 8.613, 3.399], [5.547, 0.952, 2.97], [5.71, 7.173, 0.052], [2.265, 9.834, 9.325], [9.388, 4.355, 8.03], [10.337, 6.155, 5.78], [0.857, 4.049, 6.694], [8.471, 1.479, 2.799], [8.514, 4.658, 4.335], [8.301, 10.078, 7.444], [7.215, 3.515, 8.974], [6.822, 1.179, 10.541], [6.166, 6.612, 3.032], [9.794, 2.619, 6.105], [1.87, 1.704, 5.353], [3.446, 2.433, 3.123], [8.025, 7.184, 7.289], [5.411, 9.354, 5.837], [10.981, 8.933, 8.35], [5.611, 6.428, 8.667], [1.626, 2.952, 1.514], [10.031, 1.917, 0.572], [7.367, 1.266, 7.883], [5.367, 8.866, 2.406], [4.495, 9.901, 10.645], [3.38, 6.997, 10.003], [4.581, 4.287, 4.988], [8.192, 4.286, 0.949], [0.895, 8.31, 10.77], [3.544, 8.206, 7.799]]}}, "run_times": ["melt and quench on the learned potential PET-MAD-S 1.6 (with VASP's single points, to correct its pressure), 6 runs (99 to 102 atoms): 6,439 to 11,602 s each on 4 vCPUs (AMD EPYC).", "r²SCAN+rVV10 relaxation in VASP, 6 runs (99 to 102 atoms): 676 to 2,407 s each on 16 vCPUs (AMD EPYC, Intel Xeon).", "r²SCAN response to a field in VASP, 4 runs (99 to 102 atoms): 1,409 to 2,532 s each on 16 vCPUs (AMD EPYC).", "r²SCAN+rVV10 force constants in VASP, 4 runs (99 to 102 atoms): 830 to 985 s each on 16 vCPUs (AMD EPYC).", "r²SCAN+rVV10 elastic constants in VASP, with no result: 1,855 s on 16 vCPUs (AMD EPYC).", "HSE06 levels in VASP, 4 runs (99 to 102 atoms): 181 to 370 s each on 16 vCPUs (AMD EPYC, Intel Xeon).", "r²SCAN optical spectrum in VASP, 4 runs (99 to 102 atoms): 523 to 1,025 s each on 16 vCPUs (AMD EPYC, Intel Xeon).", "r²SCAN+rVV10 elastic constants in VASP, 5 runs (99 to 102 atoms): 1,507 to 3,360 s each on 16 vCPUs (AMD EPYC, Intel Xeon)."]}